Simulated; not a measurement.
{"formula": "YWN3", "space_group": "P2_1/m", "property": "point defect", "of": {"defect": "interstitial Y"}, "method": {"name": "HSE06 supercell at one k-point, with the atoms held where r²SCAN left them after a search in PBEsol, and corrected for its size", "program": "VASP 6.6.1, with our DFT code for the band gap and the permittivities, and pydefect 0.10.1 for the correction"}, "notes": ["Charges from +3 to −1 were calculated, in a supercell of 80 atoms whose images lie 10.9 Å apart. There, at one mean-value k-point, away from Γ, VASP relaxed 18 defect structures with PBEsol, and then, with r²SCAN, the best at each charge that the defect held. A relaxation stops, often at its first step in the second functional, once it is predicted to gain under 4 meV more in the first or 8 meV in the second, and that gain is counted. One that runs out of steps may have up to 50 meV left. The size correction (after Kumagai and Oba) uses a static permittivity of 13 to 24 by axis.", "Each charge's spin was chosen at a k-point that splits degenerate levels, and in PBEsol unless another came close there, so a higher one may be the true one. Only its likeliest places were calculated, so a lower one may have been missed. Only the nearest neighbours are listed, so longer bonds may be left out.", "The remaining notes are on the crystal's structure and ground state.", "The gap in r²SCAN is typically 20 to 30% too narrow, by our tests."], "caution": "Some of these results are doubtful; see the notes after them.", "structure": {"cell": {"a": 5.714, "b": 3.633, "c": 7.924, "beta": 108.28}, "sites": [["Y", "2e", 0.2015, 0.25, 0.3998], ["W", "2e", 0.3847, 0.25, 0.8197], ["N", "2e", 0.0728, 0.25, 0.6539], ["N", "2e", 0.5612, 0.25, 0.6637], ["N", "2e", 0.6324, 0.25, 0.0904]], "relaxed_in": "r²SCAN", "starting_structure": "a calculated one from the Materials Project"}, "values": {"host_band_gap_eV": 2.39, "stable_charges": [3, 2, 1, 0], "transition_levels": [{"charges": "+3/+2", "above_valence_band_eV": 1.76, "below_conduction_band_eV": 0.63}, {"charges": "+2/+1", "above_valence_band_eV": 2.08, "below_conduction_band_eV": 0.31}, {"charges": "+1/0", "above_valence_band_eV": 2.22, "below_conduction_band_eV": 0.16}]}, "ground_state": {"method": "r²SCAN", "program": "our DFT code", "energy_above_hull_meV_per_atom": 36, "magnetic_order": "none"}, "notes_on_the_results": {"notes": ["VASP then ran HSE06 on five of the defect's structures and on the perfect cell, with the atoms held. Those are the states that were stable in r²SCAN or might become so, and the hybrid hasn't tested any other charge. The valence-band top is the perfect cell's highest level, moved by r²SCAN's step from its k-point to the true top, and the gap of 2.4 eV is HSE06's by our DFT code. These values leave out spin–orbit coupling, which hardly changes the ground state's gap.", "As the Fermi level rises through the gap, the defect's charge goes from +3 to +2, then +1, then 0. (+3/+2) lies 1.76 eV above the valence-band top and 0.63 eV below the conduction-band bottom. (+2/+1) lies 2.08 eV above the valence-band top and 0.31 eV below the conduction-band bottom. (+1/0) lies 2.22 eV above the valence-band top and 0.16 eV below the conduction-band bottom. No negative state was found to be stable in the gap.", "Counting from the valence-band top, the study from r²SCAN's energies, in the same gap, has (+3/+2) at 1.75 eV; (+2/+1) at 2.07 eV; (+1/0) at 2.08 eV.", "At a charge of +3, it has 6 N at 2.27 to 2.70 Å, and one N atom has moved 0.8 Å towards it. At a charge of +2, with one unpaired electron and 42% of the atoms' spin on one Y, it has 5 N at 2.29 to 2.62 Å. At a charge of +1, with two unpaired electrons and 68% of the atoms' spin on one W and one Y, it has 5 N at 2.36 to 2.60 Å. At a charge of 0, with one unpaired electron and 48% of the atoms' spin on one W, it has 5 N at 2.21 to 2.57 Å, and one N atom has moved 1.0 Å towards it.", "In r²SCAN another spin lay about as low at a charge of +1. The hybrid wasn't run with that spin, so such a charge may be more stable than it seems here.", "The charge +1 is stable by only 0.07 eV, which is within this method's error, so it may not be stable at all.", "The remaining notes are on the crystal's structure and ground state.", "The crystal lies 36 meV per atom above another structure of this formula, one from our own calculations in space group Pnma."], "on_the_method": {"known_error": "This sort of defect wasn't checked systematically, but donors' levels deeper than 0.1 eV were 0.3 eV from measured ones on average, and anion vacancies' 0.5 eV."}}, "run_times": {"this_property": ["Our DFT code, r²SCAN single point (10 atoms, 60 k-points): 7 s on 4 vCPUs (AMD EPYC).", "Our DFT code, HSE06 single point with band energies (10 atoms, 60 k-points, bands at 1 k-point): 62 s on 16 vCPUs (AMD EPYC).", "Our DFT code, r²SCAN single point with band energies (10 atoms, 120 k-points, bands at 4 k-points): 9 s on 4 vCPUs (AMD EPYC).", "Our DFT code, r²SCAN DFPT Γ-point phonons, permittivity and Born charges with their ground state (10 atoms, 96 k-points, further k-points of its own for the field's response): 36 s on 16 vCPUs (AMD EPYC).", "pydefect, finite-size charge corrections, 29 runs: 2 to 10 s each on 4 vCPUs, summing to 1.9 min.", "Its runs, timed or not, include those on the perfect crystal, and the semilocal search for the defect's structures."]}}